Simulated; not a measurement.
{"formula": "MnCr3(PO4)6", "space_group": "P1", "property": "magnetic ordering temperature, exchange couplings and magnons", "method": {"name": "r²SCAN+U (U = 1.7 eV on Mn and 1 eV on Cr) fit to collinear orders' energies, with a classical Monte Carlo", "program": "The DFT code and UppASD 6.0.2", "known_error": "On oxides and fluorides with a U it was mostly too low, and came within a quarter of the measured ordering temperature for 7 of 9 in our first test but only 1 of 11 in a second, where it gave 0.1 to 2 times the measured one, and it was far too high for a ferromagnetic iodide."}, "notes": ["The couplings are from the energies of collinear orders, with the relaxed crystal held. 24 runs were made, in cells of up to 68 atoms. The k-meshes have 24 to 48 points.", "The Curie–Weiss temperature is much rougher than an ordering temperature, and can have the wrong sign where couplings compete.", "A coupling's neighbours are the number of such pairs that an atom of its first site has, on average.", "With a U the couplings and magnons may still be too strong. Classical spins order too low, which can hide that in the temperature.", "An element's sites are numbered as they come in the structure.", "The remaining notes are on the crystal's structure and ground state.", "In our tests on oxides, the gap in r²SCAN with a U missed measured ones by 0.5 eV on average, and was about as often too wide as too narrow.", "r²SCAN+U can choose the wrong magnetic order, or give one to a crystal that really has none.", "With a U, an order of the d orbitals can distort a crystal far more than it really does."], "caution": "Some of these results are doubtful; see the notes after them.", "values": {"curie_temperature_K": 202, "mean_field_temperature_K": 308, "curie_weiss_temperature_K": 180, "model_keeps_the_order": true, "magnon_bandwidth_meV": 232, "spin_wave_stiffness_meV_Å2": 289, "exchange_stiffness_pJ_per_m": 2.0, "mean_spins_with_what_they_induce_μB": {"Mn": 2.6, "Cr1": 1.3, "Cr2": 1.4, "Cr3": 1.7}, "chief_couplings": [{"pair": "Cr2–Cr3", "distance_Å": 4.62, "neighbours": 1, "J_meV": 17.5}, {"pair": "Cr2–Cr3", "distance_Å": 5.34, "neighbours": 1, "J_meV": 8.6}, {"pair": "Cr2–Cr3", "distance_Å": 5.34, "neighbours": 1, "J_meV": 8.3}, {"pair": "Cr2–Cr3", "distance_Å": 5.34, "neighbours": 1, "J_meV": 6.9}, {"pair": "Mn–Cr3", "distance_Å": 4.82, "neighbours": 1, "J_meV": 6.0}, {"pair": "Cr1–Cr2", "distance_Å": 4.83, "neighbours": 1, "J_meV": 24.5}, {"pair": "Cr1–Cr2", "distance_Å": 4.85, "neighbours": 1, "J_meV": 23.3}, {"pair": "Cr1–Cr2", "distance_Å": 4.89, "neighbours": 1, "J_meV": 10.5}, {"pair": "Mn–Cr1", "distance_Å": 5.36, "neighbours": 1, "J_meV": 5.5}, {"pair": "Mn–Cr2", "distance_Å": 5.81, "neighbours": 1, "J_meV": 8.3}, {"pair": "Cr1–Cr3", "distance_Å": 5.81, "neighbours": 1, "J_meV": 13.2}]}, "structure": {"cell": {"a": 8.146, "b": 8.161, "c": 8.529, "alpha": 118.24, "beta": 90.29, "gamma": 119.82}, "sites": [["Mn", "1a", 0, 0, 0], ["Cr", "1a", 0.2133, 0.4328, 0.6466], ["Cr", "1a", 0.4924, 0.9855, 0.4815], ["Cr", "1a", 0.7077, 0.4198, 0.1285], ["P", "1a", 0.105, 0.4874, 0.306], ["P", "1a", 0.3211, 0.2076, 0.8128], ["P", "1a", 0.3801, 0.2056, 0.3112], ["P", "1a", 0.6044, 0.9268, 0.8165], ["P", "1a", 0.82, 0.9284, 0.3096], ["P", "1a", 0.8859, 0.4938, 0.8172], ["O", "1a", 0.0919, 0.5456, 0.7903], ["O", "1a", 0.1298, 0.3134, 0.1479], ["O", "1a", 0.1634, 0.5175, 0.4926], ["O", "1a", 0.1742, 0.0368, 0.8545], ["O", "1a", 0.1802, 0.0166, 0.1541], ["O", "1a", 0.245, 0.3375, 0.7961], ["O", "1a", 0.2507, 0.7111, 0.3258], ["O", "1a", 0.3452, 0.076, 0.625], ["O", "1a", 0.3487, 0.3335, 0.4964], ["O", "1a", 0.4584, 0.7028, 0.7982], ["O", "1a", 0.4613, 0.0825, 0.3359], ["O", "1a", 0.5283, 0.3888, 0.9639], ["O", "1a", 0.5308, 0.3776, 0.2732], ["O", "1a", 0.5421, 0.8995, 0.6291], ["O", "1a", 0.5789, 0.1007, 0.9711], ["O", "1a", 0.6123, 0.8701, 0.3248], ["O", "1a", 0.7291, 0.2756, 0.6353], ["O", "1a", 0.8147, 0.9829, 0.8449], ["O", "1a", 0.8318, 0.9621, 0.1467], ["O", "1a", 0.8346, 0.7364, 0.2773], ["O", "1a", 0.8682, 0.6812, 0.8431], ["O", "1a", 0.8827, 0.4647, 0.9804], ["O", "1a", 0.8918, 0.4261, 0.2678], ["O", "1a", 0.9768, 0.1424, 0.4951]], "relaxed_in": "r²SCAN+U (U = 1.7 eV on Mn and 1 eV on Cr)", "starting_structure": "a calculated one from the Alexandria database"}, "ground_state": {"method": "r²SCAN+U", "program": "dft", "energy_above_hull_meV_per_atom": 73, "magnetic_order": "ferromagnetic"}, "notes_on_the_results": {"notes": ["They are fitted to E = −Σ J e·e over pairs of unit vectors, so a positive J favours parallel spins. There are 16 couplings, out to 5.8 Å, which take in those of longer bonds. Of the couplings, 5 are too small to tell from none, and taken as none. The fit misses the energies by 2.1 meV per spin, where those energies span 56 meV per spin. So large a misfit could hide weak couplings that matter, so the results are rough.", "All of one atom's couplings add up to: Mn +19.9, Cr1 +77.0, Cr2 +108, Cr3 +60.6 meV.", "In the model this order is stable against every small turn, so no spiral, canting or other order lies lower.", "The magnons are from linear spin-wave theory without anisotropy. Their stiffness is the geometric mean of three principal values that run from 160 to 450 meV Å².", "With the same couplings, quantum spins that all had one S would have mean-field and Curie–Weiss temperatures (S + 1)/S times as large as these classical ones. But the model's moments differ in size, and if the real spins do too, no such factor holds.", "The remaining notes are on the crystal's structure and ground state.", "The crystal's relaxation began in space group R3 with 34 atoms in the primitive cell, and didn't keep that symmetry."]}, "run_times": {"this_property": ["r²SCAN+U single point, 24 runs (spin-polarised): from 28 s (34 atoms, 48 k-points) to 67 s (68 atoms, 24 k-points) on 16 vCPUs (AMD EPYC), summing to 20 min.", "UppASD, classical Heisenberg Monte Carlo temperature scan with the model's ground state and spin waves (4 spins and 11 couplings per cell, supercells of some thousands of spins): 37 s on 16 vCPUs (Intel Xeon).", "Together these used 5.6 vCPU-hours."]}}